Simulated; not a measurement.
{"reaction": "SiI → Si + I", "what": "Loss of I from silicon monoiodide as a radical, in the gas", "about": "Each species is calculated as one uncharged molecule in vacuum, in its lowest form found, whatever its form in a real solid, liquid or vapour. Molecules are chosen to fill series, and some have never been made.", "series": ["Loss of I from MI as a radical, in the gas", "Loss of X from SiX as a radical, in the gas", "Loss of I from SiIₙ as a radical, in the gas"], "method": {"program": "The DFT code, in Gaussian basis sets, with all electrons and scalar relativity (X2C).", "structures": "Shapes, conformers and spins were searched with the learned potential OrbMol-v2. The lowest few of each spin were then relaxed in PBE0-D3(BJ), which also gave the harmonic vibrations. That used x2c-TZVPPall on C and H, and the energies' basis on other atoms.", "energies": "Single points on those structures, each with a search for lower electronic states, in x2c-TZVPPall (quadruple zeta from K on) with added diffuse functions, and with no counterpoise correction. Open shells are unrestricted, and so is a singlet where that lowers it. Each species has the spin that is lowest in ωB97M-V, which is the main method. ωB97M(2) is a double hybrid.", "CCSD(T)": "On restricted Hartree–Fock orbitals, in x2c-TZVPPall, plus MP2's change on going to x2c-QZVPPall with added diffuse functions. Hf to Hg instead have cc-pwCVTZ-PP and cc-pwCVQZ-PP, with core potentials. The valence is correlated, with any shells just under it, and the rest is frozen. It isn't extrapolated to a complete basis.", "thermal_terms": "An ideal gas at 1 bar, of rigid rotors with PBE0-D3(BJ)'s unscaled harmonic vibrations. The entropy of modes under about 100 cm⁻¹ is damped by Grimme's formula. Only one conformer counts, so entropies and free energies of floppy molecules are rough. All the methods share these terms, and the spin–orbit shift.", "charges_and_bond_orders": "Intrinsic charges and spin populations come from the DFT code's own form of intrinsic atomic orbitals, and bond orders are Wiberg–Mayer indices in similar orbitals.", "spin_orbit_coupling": "Its shift is that of self-consistent two-component PBE0, in a triple-zeta basis with spin–orbit core potentials on heavy atoms. A light degenerate radical has its first-order lowering instead, and a free F, Cl or Br atom has its hydride's shift plus that lowering (an atom's from the DFT code's built-in PBE atom)."}, "check_against_measurements": "On 36 measured main-group bond enthalpies (nearly all to H, halogens or alkyls, and none of them to Ga or In), ωB97M-V is off by a mean of 10 kJ/mol (3.1%), and passes the marks that were set beforehand. Its changes between like molecules are 18% off, and 40 of the 40 clear ones have the right sign. The other methods' mean errors are PBE0-D3(BJ) 4.7% on 39, r²SCAN-D4 5.4% on 39, ωB97M(2) 3.3%, CCSD(T) 3.3% on 38. Cases that the two ωB97M functionals were probably fitted to don't count for those.", "check_of_the_search": "Of 139 random reactions that were searched again, with 2.5 times the effort and other random starts, 0 of 263 species and 2 of 32 saddles came out over 4 kJ/mol lower. The largest fall in a barrier was 41 kJ/mol (13%). The reaction enthalpies moved by a mean of 0.1 kJ/mol (0.04%). That leaves out 1 whose repeat hadn't ended.", "products_less_reactants": {"enthalpy_at_298_K_kJ_per_mol": {"ωB97M-V": 291.0, "PBE0-D3(BJ)": 305.8, "r²SCAN-D4": 305.2, "ωB97M(2)": 294.2, "CCSD(T)": 290.4}, "agreement": "The 5 values agree on its sign. They span 15 kJ/mol, or 5% of ωB97M-V's.", "its_parts_kJ_per_mol": {"ωB97M-V electronic energy": 312.5, "spin–orbit shift": -23.3, "PBE0-D3(BJ) zero-point energy": -2.2, "heating to 298 K": 3.9}, "PBE0-D3(BJ)_entropy_at_298_K_J_per_mol_K": 95, "ωB97M-V_Gibbs_energy_at_1_bar_kJ_per_mol": {"298 K": 263, "500 K": 243, "700 K": 224}, "D3(BJ)_dispersion's_part_of_PBE0's_value_kJ_per_mol": 4.6}, "the_broken_bond_in_PBE0-D3(BJ)": {"ligand": "I", "distances_Å": {"Si–I": 2.445}, "bond_order": 1.38, "relaxed_force_constant_N_per_m": 177, "ligand's_intrinsic_charge_e": -0.08, "ligand's_Bader_charge_e": -0.55, "electronic_energy_to_part_the_unrelaxed_fragments_kJ_per_mol": 326, "their_relaxation_afterwards_kJ_per_mol": {"the rest": 0, "the ligand": 0}}, "ceilings_on_the_rate": {"method": "A rough ceiling, as no path was searched: the equilibrium constant, times the rate at which the two products would rejoin if every collision of hard spheres 5 Å across did so, and at most kT/h. A barrier to rejoining, a change of spin or the need to line up makes the real rate lower, perhaps by powers of ten. It's the forward rate alone, in the high-pressure limit, so a small molecule at a reactor's pressure can be far slower, and a surface far faster. The rates aren't checked against measurements, and an error of 10 kJ/mol changes one 8-fold at 300 °C. The methods share their entropies, whose error can be tenfold too, and isn't in the spread.", "200 °C": {"log10_of_the_rate_per_s": {"ωB97M-V": -17.2, "PBE0-D3(BJ)": -18.9, "r²SCAN-D4": -18.8, "ωB97M(2)": -17.6, "CCSD(T)": -17.2}, "spread_across_methods_in_powers_of_ten": 1.7, "in_ωB97M-V": {"set_by": "the products' parting", "ΔH_kJ_per_mol": 291, "log10_of_the_prefactor_of_exp(−ΔH/RT)_per_s": 15.0}}, "300 °C": {"log10_of_the_rate_per_s": {"ωB97M-V": -11.6, "PBE0-D3(BJ)": -13.0, "r²SCAN-D4": -12.9, "ωB97M(2)": -11.9, "CCSD(T)": -11.6}, "spread_across_methods_in_powers_of_ten": 1.4, "in_ωB97M-V": {"set_by": "the products' parting", "ΔH_kJ_per_mol": 292, "log10_of_the_prefactor_of_exp(−ΔH/RT)_per_s": 14.9}}, "400 °C": {"log10_of_the_rate_per_s": {"ωB97M-V": -7.7, "PBE0-D3(BJ)": -8.9, "r²SCAN-D4": -8.8, "ωB97M(2)": -8.0, "CCSD(T)": -7.7}, "spread_across_methods_in_powers_of_ten": 1.2, "in_ωB97M-V": {"set_by": "the products' parting", "ΔH_kJ_per_mol": 292, "log10_of_the_prefactor_of_exp(−ΔH/RT)_per_s": 14.9}}}, "species": [{"species": "SiI", "name": "silicon monoiodide", "formula": "ISi", "spin": "doublet", "⟨S²⟩_in_ωB97M-V": 0.753, "spins_tried": ["doublet", "quartet"], "starts_relaxed": {"by the learned potential": 18, "by DFT, until clearly higher": 2}, "in_PBE0-D3(BJ)": {"bonds_to_the_centre": [{"ligand": "I", "count": 1, "distances_Å": {"Si–I": 2.445}, "bond_order": 1.38, "relaxed_force_constant_N_per_m": 177, "ligand's_intrinsic_charge_e": -0.08}], "centre's_charge_e": {"intrinsic": 0.08, "Bader": 0.55}, "centre's_intrinsic_spin_population": 0.95, "dipole_moment_D": 0.59, "highest_filled_level_eV": -5.28, "orbital_gap_eV": 2.04, "zero_point_energy_kJ_per_mol": 2.2, "entropy_at_298_K_J_per_mol_K": 253, "strongest_harmonic_infrared_bands_[cm⁻¹,km/mol]": [[361, 52]], "atoms_Å": "Si 0.000 0.000 0.000; I -0.343 1.175 2.116"}}, {"species": "Si", "name": "silicon atom", "formula": "Si", "spin": "triplet", "⟨S²⟩_in_ωB97M-V": 2.002, "spins_tried": ["singlet", "triplet"], "electronic_energies_of_other_low_spins_over_this_one_kJ_per_mol": {"broken-symmetry singlet (a mixture of spins, with ⟨S²⟩ = 1.00 in ωB97M-V)": {"ωB97M-V": 36.5, "PBE0-D3(BJ)": 24.8, "r²SCAN-D4": 25.7, "ωB97M(2)": 41.6}}, "in_PBE0-D3(BJ)": {"centre's_intrinsic_spin_population": 2.0, "dipole_moment_D": 0.0, "highest_filled_level_eV": -5.61, "orbital_gap_eV": 2.22, "zero_point_energy_kJ_per_mol": 0.0, "entropy_at_298_K_J_per_mol_K": 168, "atoms_Å": "Si 0.000 0.000 0.000"}}, {"species": "I", "name": "iodine atom", "formula": "I", "smiles": "[I]", "spin": "doublet", "⟨S²⟩_in_ωB97M-V": 0.753}], "run_times": ["search over shapes, conformers and spins, with the learned potential OrbMol-v2 (2 atoms): 8 s on 4 vCPUs (AMD EPYC).", "PBE0-D3(BJ) relaxations and vibrations, in the DFT code, 3 runs (1 to 2 atoms): 6 to 48 s each on 4 vCPUs (AMD EPYC).", "single points in four functionals, with PBE0's charges and bond orders, in the DFT code, 4 runs (1 to 2 atoms): 7 to 29 s each on 4 vCPUs (AMD EPYC).", "PBE0 single points without and with spin–orbit coupling, in the DFT code, 3 runs (1 to 2 atoms): 4 to 15 s each on 4 vCPUs (AMD EPYC).", "CCSD(T) in a triple-zeta basis, and MP2 in a quadruple-zeta one, in the DFT code, 3 runs (1 to 2 atoms): 5 to 17 s each on 4 vCPUs (AMD EPYC).", "PBE0-D3(BJ) single points of the two unrelaxed fragments, in the DFT code (1 atoms): 6 s on 4 vCPUs (AMD EPYC)."]}